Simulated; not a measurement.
{"formula": "TiAgZn2", "space_group": "Fm-3m", "property": "optical response and colour of a metal", "method": {"name": "r²SCAN", "program": "dft", "known_error": "In our tests on 21 metals, its reflectance near 633 nm missed the measured one by 4 percentage points in the median, but by 19 to 28 in copper, TiN and AuAl₂, and in an earlier test by 38 in VN."}, "notes": ["The spectrum is that of independent particles, without local fields or spin–orbit coupling. The free electrons' damping isn't calculated, but taken as 0.1 eV. The transitions between bands are smeared by 0.1 eV, and their lifetimes, which would smooth peaks and dips, are left out.", "A reflectance is a flat surface's at normal incidence, and the colour is that of its mirror reflection in daylight. They and ε are means over polarisations. The film is free-standing and has that mean ε, and the sunlight is AM1.5G. The sphere is far smaller than the wavelength, and a value for a range is a mean over photon energy.", "The lowest plasmon is taken as the first energy at which ε₁ rises through zero with an ε₂ under 2, or under 5 if that zero is sharp. The strongest peak of energy loss can lie far higher. Over 8 eV ε₁ often grazes zero, so the plasmon can be many eV wide, and another zero could have counted. Its energy hasn't been tested against measurement."], "caution": "Some of these results are doubtful; see the notes after them.", "structure": {"cell": {"a": 6.249}, "sites": [["Ti", "4a", 0, 0, 0], ["Ag", "4b", 0.5, 0.5, 0.5], ["Zn", "8c", 0.25, 0.25, 0.25]], "relaxed_in": "r²SCAN", "starting_structure": "a calculated one from the Alexandria database"}, "values": {"unscreened_plasma_energy_of_free_electrons_eV": 2.77, "lowest_plasmon_eV": 12.66, "interband_onset_eV": null, "reflectance_percent": {"450 nm": 39, "550 nm": 48, "633 nm": 48, "650 nm": 48}, "permittivity_at_633_nm": {"ε1": 2.6, "ε2": 17}, "interband_ε2": {"0.5 eV": 70, "0.75 eV": 28, "1 eV": 29, "1.25 eV": 24, "1.5 eV": 21, "2 eV": 16, "3 eV": 11, "5 eV": 12}, "colour_CIELAB": {"L*": 74, "a*": -3, "b*": 9, "C*": 9}, "sunlight_absorbed_by_an_opaque_piece_percent": 49, "daylight_through_a_10_nm_film_percent": 30, "width_of_hyperbolic_range_eV": null, "absorption_of_a_small_sphere_in_water_um2_per_um3": {"400 to 700 nm": 17, "700 to 1350 nm": 6.0}, "mean_interband_ε2_from_800_to_2500_nm": 30}, "ground_state": {"method": "r²SCAN", "program": "dft", "energy_above_hull_meV_per_atom": 136, "magnetic_order": "antiferromagnetic"}, "notes_on_the_results": {"notes": ["The free electrons' plasma energy is 2.77 eV (2.8 at 44° from a, 2.8 at 35° from c and 2.6 at 55° from a). The mean ε₁ first rises through zero at 0.30 eV, but with an ε₂ of 82 that is too damped to count as a plasmon. The lowest zero that is sharp, or has little loss, is the plasmon at 12.66 eV.", "Up to 8 eV, the mean ε₂ of the transitions between bands has local peaks of 77 at 0.4 eV and 16 at 4.4 eV. It is already over 1 at 0.3 eV, the lowest energy that is looked at, so no onset is given. A clear window, in which it stays under 1 just above the plasmon, is looked for only where the plasmon lies under 5 eV.", "At 633 nm, depending on the polarisation, the reflectance runs from 46 to 49%, a contrast of 4 points by the unrounded values.", "Between 0.5 and 5 eV, a small sphere of it in water absorbs with its most prominent peak at 3.86 eV, where its cross-section for each volume is 26 μm² per μm³ and ε is 2.7 + 10i for the polarisation that absorbs most. By 5 eV that cross-section has risen further, to 39. The sphere's plasmon needs ε₁ near −3.5 and a small ε₂.", "From 1.12 eV to 1.74 eV, ε₁ is negative for one polarisation and positive for another, and that is the widest of several such stretches. But to count as hyperbolic it has to be larger in size than ε₂ in both, and no such range is 0.05 eV wide. Within that stretch it comes nearest at 1.48 eV, where ε is −2.8 + 22i at 55° from c and 4.0 + 21i at 35° from c.", "r²SCAN puts the filled d bands of Ag too high, so any transitions from them begin too low, in a true metal by some tenths of an eV. These are the figures of the magnetic order that is given, and can change much with that order. The plasma energy and colour can be far off if the moments are false. Its magnetic order, with its orbitals, has less symmetry than the structure, and so adds to any difference between polarisations. Domains, or warmth, would average that part out.", "The order of its spins splits polarisations that the structure makes alike, so its contrast between polarisations and any hyperbolic range may owe something to that order, and aren't given as values.", "The remaining notes are on the crystal's structure and ground state.", "Only some starts reach its moments, and DFT often gives such a metal moments that the real one lacks, so this one's may not be real."]}, "run_times": {"this_property": ["r²SCAN single point with independent-particle optics (8 atoms, 864 k-points, 104 bands, k·p interpolation between the k-points, spin-polarised): 31 s on 16 vCPUs (AMD EPYC)."]}}